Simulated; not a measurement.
{"formula": "C12H7ClFN3", "space_group": "P-1", "property": "orbital make-up of the electronic states", "method": {"name": "r²SCAN+rVV10, with Löwdin's projections of the states", "program": "our DFT code", "known_error": "In our tests on 61 crystals, our DFT code and VASP agreed within 0.05 eV on a centre and 1 point on a share nine times in ten, but another choice of orbitals often changes a share by 10 to 60% of itself, and typically moves a centre by 0.1 eV, or by 0.3 for an early metal's d and 0.7 for a metal's p."}, "notes": ["Our DFT code projects the states on free atoms' orbitals, made orthogonal by Löwdin's method, and our own script averages over energy, so counts and shares are approximate.", "A shell's centre is the mean energy of the middle 80% of its filled states, over all its element's atoms, and its marks are the means around their 10% and 90% points. Its count includes its share of the bonds, so a formally empty shell has one too.", "Energies are from the valence-band top, and states are counted down to −12 eV. A shell may have gaps between its marks, so its centre is a mean and needn't be a level. Weight in a distant band can pull a mark far out, and the centre too.", "The shares of the highest filled and the lowest empty state are means over any states that are degenerate with them. Those within 0.3 eV can differ, since a flatter band nearby can outweigh that state.", "The rest of the states lies in shells that aren't named, such as most elements' outer s, or in no orbital, as between the atoms.", "The remaining notes are on the crystal's structure and ground state.", "In a crystal of molecules, the gap in r²SCAN+rVV10 was typically 35 to 45% narrower than by G₀W₀ in our tests."], "caution": "Some of these results are doubtful; see the notes after them.", "structure": {"cell": {"a": 5.546, "b": 7.409, "c": 12.956, "alpha": 106.97, "beta": 89.47, "gamma": 101.39}, "sites": [["C", "2i", 0.0359, 0.2393, 0.114], ["C", "2i", 0.0616, 0.324, 0.7881], ["C", "2i", 0.0652, 0.836, 0.6127], ["C", "2i", 0.0791, 0.2382, 0.2244], ["C", "2i", 0.1091, 0.8383, 0.7184], ["C", "2i", 0.1194, 0.3032, 0.9648], ["C", "2i", 0.1692, 0.2429, 0.4343], ["C", "2i", 0.1839, 0.7715, 0.2099], ["C", "2i", 0.1823, 0.8306, 0.9496], ["C", "2i", 0.2158, 0.3619, 0.8772], ["C", "2i", 0.3142, 0.3155, 0.2751], ["C", "2i", 0.361, 0.3186, 0.3805], ["H", "2i", 0.1217, 0.3651, 0.7171], ["H", "2i", 0.2078, 0.8964, 0.5675], ["H", "2i", 0.2914, 0.9028, 0.7567], ["H", "2i", 0.3636, 0.9004, 0.9354], ["H", "2i", 0.4061, 0.4378, 0.8831], ["H", "2i", 0.4607, 0.3723, 0.2304], ["H", "2i", 0.5427, 0.3756, 0.4199], ["N", "2i", 0.1288, 0.7902, 0.0442], ["N", "2i", 0.2193, 0.3208, 0.0607], ["N", "2i", 0.2845, 0.8304, 0.1305], ["Cl", "2i", 0.3782, 0.8138, 0.3218], ["F", "2i", 0.2149, 0.2426, 0.5368]], "relaxed_in": "r²SCAN+rVV10", "starting_structure": "a measured one from the Crystallography Open Database"}, "values": {"filled_shells": {"C 2p": {"electrons_per_atom": 2.7, "centre_eV": -5.32, "lower_mark_eV": -10.1, "upper_mark_eV": -1.1}, "H 1s": {"electrons_per_atom": 0.7, "centre_eV": -6.43, "lower_mark_eV": -10.4, "upper_mark_eV": -3.6}, "N 2p": {"electrons_per_atom": 3.4, "centre_eV": -4.98, "lower_mark_eV": -10.9, "upper_mark_eV": -1.1}, "Cl 3p": {"electrons_per_atom": 5.0, "centre_eV": -3.64, "lower_mark_eV": -7.0, "upper_mark_eV": -2.1}, "F 2p": {"electrons_per_atom": 5.3, "centre_eV": -6.27, "lower_mark_eV": -9.5, "upper_mark_eV": -3.5}}, "shares_within_0.3_eV_of_the_valence_band_top_percent": {"C 2p": 89, "N 2p": 5, "F 2p": 3, "Cl 3p": 3, "the rest": 1}, "shares_within_0.3_eV_of_the_conduction_band_bottom_percent": {"C 2p": 63, "N 2p": 31, "Cl 3p": 1, "F 2p": 1, "the rest": 4}, "shares_of_the_highest_filled_state_percent": {"C 2p": 86, "Cl 3p": 6, "N 2p": 5, "F 2p": 2, "the rest": 1}, "shares_of_the_lowest_empty_state_percent": {"C 2p": 68, "N 2p": 27, "Cl 3p": 1, "F 2p": 1, "the rest": 3}}, "ground_state": {"method": "r²SCAN+rVV10", "program": "our DFT code", "energy_above_hull_meV_per_atom": 350, "magnetic_order": "none"}, "notes_on_the_results": {"notes": ["What a shell has below the lowest energy that is counted, as in the 2s bands of N, O and F, is left out, so its count can be short. That limit may run through a band here, so the marks and centres of C 2p, H 1s and N 2p may depend on it.", "The remaining notes are on the crystal's structure and ground state.", "Its volume ends 7% smaller than in the measured structure from which it began. The calculation leaves out thermal and zero-point expansion."]}, "run_times": {"this_property": ["Our DFT code, r²SCAN+rVV10 single point with density of states (48 atoms, 60 k-points, 400-point k-mesh for the density of states): 1.7 min on 16 vCPUs (AMD EPYC)."]}}